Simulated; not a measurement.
{"molecule": "W(OMe)2", "what": "The cross section and rate for the ionisation of dimethoxotungsten by electrons, with its polarisability, in the gas", "formula": "C2H6O2W", "ligands": {"OMe": "methoxo"}, "about": "Each species is calculated as one molecule in vacuum, in its lowest form found. Molecules are chosen to fill series, and some have never been made.", "series": ["The ions of M(OMe)2, in the gas", "The ions of WX2, in the gas", "The ions of WOₙ(OMe)2, in the gas", "The ions of W(OMe)ₙ, in the gas"], "method": {"structure": "The lowest form found of the neutral, a triplet, from starts that the learned potential OrbMol-v2 proposed. It was relaxed in ωB97X-D3(BJ), in PySCF.", "cross_section": "The binary-encounter-Bethe (BEB) model of Kim and Rudd (Phys. Rev. A 50, 3954), a formula with no fitted constant, on the binding and kinetic energies of Hartree–Fock orbitals from PySCF 2.15.1. Those are in def2-TZVP. The level with the largest share (100%) of the orbital that ωB97X-D3(BJ)'s ion lacks is moved to ωB97M-V's vertical ionisation energy, as is any that lies above that, and the others keep Hartree–Fock's energies, which are often too deep. The rates depend strongly on those levels, so they're rougher than the peak. It's the total over all the ions that a collision gives, but leaves out excitation followed by autoionisation. Orbitals of like energies are listed together. Atoms beyond Ne have that basis uncontracted, and SBKJC core potentials, after Huo and Kim (Chem. Phys. Lett. 319, 576). Ionisation from those cores is left out.", "on_G₀W₀'s_levels": "The same sum, on ωB97X-D3(BJ)'s orbitals in that basis, with their binding energies from PySCF's G₀W₀ (density-fitted, by analytic continuation), and with no level moved. Each estimates a band of the photoelectron spectrum, without spin–orbit coupling, though beyond about 20 eV a real band often breaks up into satellites. Levels that DFT puts deeper than 40 eV only keep DFT's energies, and are marked so. A level's make-up is Löwdin's, in the free atoms' orbitals. Each spin has levels of its own, which only roughly stand for the ion's multiplets.", "dipole_and_polarisability": "ωB97M-V without its VV10 term, in PySCF, with all electrons in x2c-TZVPPall and diffuse functions. The polarisability is the electronic part alone, from the dipole in small static fields."}, "checks_against_measurements": ["On 1 measured peak cross section of a transition metal's compound, BEB on Hartree–Fock's levels is off by 0.30 Å² (2.0%), but that is too few to judge. BEB on G₀W₀'s levels is off by 9.7%.", "The rates, and the cross sections away from the peak, aren't checked.", "On 23 measured first photoelectron bands of transition metals' compounds (mostly closed shells), G₀W₀ is off by a mean of 0.25 eV (2.6%) and at most 0.7 eV, which passes the limit of 5% that was set beforehand. Their deeper levels aren't checked.", "On 16 measured polarisabilities (of hydrides, halides, three metallocenes and OsO4), ωB97M-V is off by a mean of 0.31 Å³ (3.6%), which passes the limit of 6% that was set beforehand, as do its trends. It had no case like this one, so this counts as unchecked."], "doubts": ["Some of these results are doubtful; see the notes after them."], "vertical_ionisation_energy_eV": {"ωB97M-V": 6.81, "PBE0-D3(BJ)": 6.38, "r²SCAN-D4": 6.14, "B2GP-PLYP-D3(BJ)": 6.56, "CCSD(T)": 6.57}, "Hartree–Fock_orbitals_[binding_eV,kinetic_eV,electrons]": [[6.0, 18.0, 1, "moved to the ionisation energy"], [8.5, 25.2, 1], [10.0, 46.3, 2], [12.3, 51.7, 2], [12.6, 51.8, 2], [13.2, 45.9, 4], [16.6, 58.6, 2], [17.2, 35.2, 6], [17.5, 37.3, 2], [18.8, 49.1, 2], [24.8, 45.6, 2], [25.8, 44.2, 2], [35.9, 73.2, 2], [36.9, 71.7, 2], [51.0, 51.0, 2], [54.6, 49.3, 2], [55.8, 49.6, 2], [92.9, 37.0, 1], [95.3, 36.4, 1], [307.0, 436.0, 4], [559.7, 794.4, 4]], "BEB_cross_section_Å²": {"8 eV": 0.281, "10 eV": 0.897, "12 eV": 1.69, "15 eV": 3.14, "20 eV": 5.74, "30 eV": 9.74, "50 eV": 13.0, "70 eV": 13.8, "100 eV": 13.5, "200 eV": 10.9, "500 eV": 6.55, "1000 eV": 4.01}, "its_peak": {"eV": 76, "Å²": 13.8}, "BEB_rate_coefficient_for_Maxwellian_electrons_m³_per_s": {"kT = 2 eV": {"value": 1.1e-15, "with_the_methods'_highest_and_lowest_ionisation_energies": [1.1e-15, 1.5e-15]}, "kT = 3 eV": {"value": 5.3e-15, "with_the_methods'_highest_and_lowest_ionisation_energies": [5.3e-15, 6.7e-15]}, "kT = 5 eV": {"value": 2.5e-14, "with_the_methods'_highest_and_lowest_ionisation_energies": [2.5e-14, 2.8e-14]}, "kT = 10 eV": {"value": 1.1e-13, "with_the_methods'_highest_and_lowest_ionisation_energies": [1.1e-13, 1.1e-13]}}, "on_G₀W₀'s_levels": {"G₀W₀_levels_[binding_eV,kinetic_eV,electrons,make-up]": [[6.2, 20.5, 1, "66% W 6s, 33% W 5d"], [7.6, 44.6, 2, "99% W 5d"], [7.8, 23.6, 1, "62% W 6s, 36% W 5d"], [11.2, 55.0, 4, "72% O 2p"], [12.2, 47.7, 4, "48% O 2p"], [15.2, 61.0, 2, "61% O 2p"], [16.0, 34.7, 8, "45% C 2p, 28% O 2p"], [17.3, 49.8, 2, "44% O 2p, 25% C 2p"], [22.3, 47.7, 2, "36% C 2s, 31% H 1s"], [23.0, 46.4, 2, "36% C 2s, 27% H 1s"], [30.5, 73.2, 2, "67% O 2s"], [31.3, 72.1, 2, "64% O 2s"], [47.1, 50.8, 2, "100% W 5p", "DFT's"], [49.2, 49.7, 4, "97% W 5p", "DFT's"], [84.3, 37.3, 2, "98% W 5s", "DFT's"], [281.1, 435.6, 4, "99% C 1s", "DFT's"], [523.6, 793.8, 4, "100% O 1s", "DFT's"]], "BEB_cross_section_Å²": {"8 eV": 0.599, "10 eV": 1.8, "12 eV": 2.93, "15 eV": 4.89, "20 eV": 8.17, "30 eV": 12.6, "50 eV": 16.0, "70 eV": 16.6, "100 eV": 16.1, "200 eV": 12.8, "500 eV": 7.55, "1000 eV": 4.59}, "its_peak": {"eV": 70, "Å²": 16.6}, "BEB_rate_coefficient_for_Maxwellian_electrons_m³_per_s": {"kT = 2 eV": 2e-15, "kT = 3 eV": 8.9e-15, "kT = 5 eV": 3.7e-14, "kT = 10 eV": 1.4e-13}, "agreement": "Its first level, at 6.25 eV, is 7% below ωB97M-V's vertical ionisation energy without its spin–orbit shift. Its peak is 20% above that on Hartree–Fock's levels, and its rate at kT = 3 eV is 68% above theirs."}, "in_ωB97M-V": {"dipole_moment_D": 0.01, "mean_polarisability_Å³": 14.1}, "atoms_in_ωB97X-D3(BJ)_Å": "W 0.000 0.000 0.000; C -0.233 0.339 -3.198; O -0.131 0.190 -1.808; H -1.200 -0.043 -3.536; H -0.149 1.397 -3.459; H 0.569 -0.220 -3.685; C 0.220 -0.341 3.198; O 0.125 -0.194 1.808; H -0.056 -1.361 3.477; H 1.245 -0.142 3.518; H -0.457 0.364 3.687", "notes_on_the_results": {"doubts": ["The methods disagree on the spin of W(OMe)2: the singlet is lower in r²SCAN-D4, by up to 0.12 eV. The relaxed W(OMe)2 is taken as the triplet in every method."]}, "run_times": ["ωB97X-D3(BJ) relaxations of a neutral species, with its vibrations, and its single points in four functionals and with spin–orbit coupling, and its ions at that structure, its Hartree–Fock orbitals and its dipole in small fields, in PySCF (11 atoms): 902 s on 8 vCPUs (AMD EPYC).", "ωB97X-D3(BJ) single points of a neutral and its cation, with the neutral's Hartree–Fock orbitals and G0W0 levels, in PySCF (11 atoms): 81 s on 4 vCPUs (AMD EPYC)."]}